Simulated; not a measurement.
{"formula": "RbBiCoF6", "space_group": "P3", "property": "magnetic ground state among collinear orders", "method": {"name": "r²SCAN+U (U = 2.3 eV on Co)", "program": "dft", "known_error": "On oxides and halides with a U in our tests, it told rightly whether a magnet has a net moment or is an antiferromagnet in 158 of 184, missed measured ordered moments by 0.3 μB on average, and gave an order to 10 of 11 that really have none. Its competing phases and elements may have used any of our builds. Put on one zero, their energies agreed within 0.13 meV per atom in nine of ten, but about one magnetic run in fifty ended in another state."}, "notes": ["The moments are spins alone, and a site's is that within a sphere whose radius is about 0.4 of its atom's shortest bond.", "A label such as F2 counts that element's sites, in the structure's order.", "The values with spin–orbit coupling rest on a further run, with no atom moved and the spins started along c. All the others leave it out.", "In our tests on five chlorides and bromides, the gap in r²SCAN with a U was up to 1.5 eV too narrow. We have tested no fluoride, whose gap may be several eV too narrow.", "With spin–orbit coupling a gap in r²SCAN+U is usually too narrow, so it needn't be nearer the real one than the gap without."], "caution": "Some of these results are doubtful; see the notes after them.", "values": {"magnetic_order": "ferromagnetic", "kind_of_order_is_decided_in_this_method": false, "net_moment_μB_per_formula_unit": 3.0, "magnetisation_T": 0.23, "site_moments_μB": {"Co": 2.63, "F2": 0.03}, "with_spin_orbit": {"sizes_of_spin_moments_μB": {"Co": 2.63}, "net_spin_moment_μB_per_formula_unit": 3.0}, "without_it_on_the_same_k_points": {"sizes_of_spin_moments_μB": {"Co": 2.63}, "net_spin_moment_μB_per_formula_unit": 3.0}, "list_of_orders": [{"order": "spins opposed in all of the Co–Co pairs at 5.28 Å and 2/3 at 5.80 Å", "energy_meV_per_magnetic_atom": -0.2}, {"order": "spins opposed in none of the Co–Co pairs at 5.28 Å and 2/3 at 5.80 Å", "energy_meV_per_magnetic_atom": -0.2}, {"order": "spins opposed in all of the Co–Co pairs at 5.28 Å and none at 5.80 Å", "energy_meV_per_magnetic_atom": 0.0}, {"order": "parallel spins", "energy_meV_per_magnetic_atom": 0}]}, "structure": {"cell": {"a": 5.802, "c": 5.282}, "sites": [["Rb", "1a", 0, 0, 0], ["Bi", "1b", "1/3", "2/3", 0.4933], ["Co", "1c", "2/3", "1/3", 0.4057], ["F", "3d", 0.0194, 0.4417, 0.2121], ["F", "3d", 0.3442, 0.2803, 0.6018]], "relaxed_in": "r²SCAN+U (U = 2.3 eV on Co)", "starting_structure": "a calculated one from the Alexandria database"}, "ground_state": {"method": "r²SCAN+U", "program": "dft", "energy_above_hull_meV_per_atom": 74}, "notes_on_the_results": {"notes": ["By their coarse meshes of k-points, the list's energies can be several meV off.", "The lowest orders that were compared lie within 1 meV per magnetic atom of each other, so in this method the crystal would order only below about 10 K, if at all, unless other pairs of spins couple more strongly.", "The magnetic order is undecided, since the lowest states are too close to rank with confidence. One of them has opposed spins and no net moment, and the values are for another.", "No state is clearly lower than this one, of those found from five collinear starts. The list's distances and energies, per Co, are from rougher runs with fewer k-points, on the structure relaxed from parallel spins. With the full k-points, and relaxed only where that promised a gain, the best other state lies 0.2 meV per Co lower. That is so slight that parallel spins are shown by convention. The gap depends on the order: in r²SCAN+U and on the same k-points, another state, with opposed spins and no net moment, has a gap that is 0.13 eV wider. The list leaves out the state without moments, which lies at +2906.", "The electrons with a U may settle in several states, and this is the lowest that a search found in this cell."]}}